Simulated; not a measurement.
{"series": "Capture at the levels of In_Hf–Cu_i in monoclinic HfO₂", "what_changes": "the charge", "about": "These values are gathered from the members' own records, and the series may have further members that aren't given here. A pair of members is compared in the methods that have both. The methods disagree on it if two put it in opposite orders, each by more than any stated margin, and it's otherwise too close to tell if one is within that margin. Signs are counted likewise. A percentage is null where the mean size is within the margin. Agreement between methods doesn't show that they're right.", "quantities": [{"quantity": "the level above the valence band, in eV", "methods_and_checks": ["DFT, in supercells of 120 to 224 sites, with the screened hybrid HSE06, r²SCAN with 1/ε∞ of exact exchange (DD-r²SCAN), the middle-range hybrid HISS and plain r²SCAN. Each has its own band edges and its own curves, along the line between the two charges' minima. A small v is a vacancy. HSE06's levels passed their lab check, missing 55 measured ones, mostly in Si, Ge and GaN, by 0.13 eV on average (10% of the gap), while HISS's and r²SCAN's failed it. HSE06's differences within a host missed by 0.14 eV, nearly their own mean size, its only three in oxides were about 0.4 eV too shallow, and no gate oxide or silicon nitride was checked."], "members": [{"member": "(+2/+1)", "HSE06": 0.85, "HISS": 1.13, "r²SCAN": 0.54}, {"member": "(+1/0)", "note": "Its own record has further notes.", "HSE06": 2.83, "DD-r²SCAN": 3.44, "HISS": 3.39}, {"member": "(-1/-2)", "note": "-1 is never the stable charge. Its own record has further notes.", "HSE06": 4.78, "DD-r²SCAN": 5.33, "HISS": 5.56, "r²SCAN": 3.92}, {"member": "(-2/-3)", "HSE06": 5.36, "DD-r²SCAN": 5.9, "HISS": 6.12, "r²SCAN": 4.54}]}, {"quantity": "the mean of the two charges' relaxation energies, in eV", "methods_and_checks": ["DFT, in supercells of 120 to 224 sites, with the screened hybrid HSE06, r²SCAN with 1/ε∞ of exact exchange (DD-r²SCAN), the middle-range hybrid HISS and plain r²SCAN. Each has its own band edges and its own curves, along the line between the two charges' minima. A small v is a vacancy. These missed their lab check: 20 in HSE06, mostly in GaN, were too large by 0.17 eV on average (53% of their mean), as an offset and not a factor, though changes within a host were good to 28%."], "members": [{"member": "(+2/+1)", "HSE06": 1.07, "DD-r²SCAN": 1.11, "HISS": 1.2, "r²SCAN": 0.89}, {"member": "(+1/0)", "note": "Its own record has further notes.", "HSE06": 1.6, "DD-r²SCAN": 1.64, "HISS": 1.71, "r²SCAN": 1.45}, {"member": "(-1/-2)", "note": "-1 is never the stable charge. Its own record has further notes.", "HSE06": 1.55, "DD-r²SCAN": 1.61, "HISS": 1.66, "r²SCAN": 1.47}, {"member": "(-2/-3)", "note": "r²SCAN's rests on an extended curve.", "HSE06": 0.76, "DD-r²SCAN": 0.81, "HISS": 0.84, "r²SCAN": 0.69}], "agreement": {"margin": 0.03, "all methods": {"on_each_member's_sign": {"agree": 4, "disagree": 0}, "on_each_pair's_order": {"agree": 5, "disagree": 0}}, "DD-r²SCAN against HSE06": {"on_each_member's_sign": {"agree": 4, "disagree": 0}, "on_each_pair's_order": {"agree": 5, "disagree": 0}, "mean_difference": 0.0475, "mean_absolute_difference_as_percent_of_the_mean_size": 3.8, "mean_absolute_difference_in_changes_between_members_as_percent_of_their_mean_size": 2.3}, "HISS against HSE06": {"on_each_member's_sign": {"agree": 4, "disagree": 0}, "on_each_pair's_order": {"agree": 6, "disagree": 0}, "mean_difference": 0.107, "mean_absolute_difference_as_percent_of_the_mean_size": 8.6, "mean_absolute_difference_in_changes_between_members_as_percent_of_their_mean_size": 5.0}, "r²SCAN against HSE06": {"on_each_member's_sign": {"agree": 4, "disagree": 0}, "on_each_pair's_order": {"agree": 5, "disagree": 0}, "mean_difference": -0.12, "mean_absolute_difference_as_percent_of_the_mean_size": 9.6, "mean_absolute_difference_in_changes_between_members_as_percent_of_their_mean_size": 13.3}}}, {"quantity": "the classical barrier to capturing an electron, in eV, where the level is in the gap and the curves give one under 2.5", "methods_and_checks": ["DFT, in supercells of 120 to 224 sites, with the screened hybrid HSE06, r²SCAN with 1/ε∞ of exact exchange (DD-r²SCAN), the middle-range hybrid HISS and plain r²SCAN. Each has its own band edges and its own curves, along the line between the two charges' minima. A small v is a vacancy. These missed their lab check: half of 16 in HSE06 were 0.12 to 2.3 eV where the measured activation energy is under 0.09, so a high one doesn't show that the real capture is slow."], "members": [{"member": "(+2/+1)", "note": "HSE06's is over 2.5. r²SCAN's rests on an extended curve."}, {"member": "(+1/0)", "note": "Its own record has further notes."}, {"member": "(-1/-2)", "note": "-1 is never the stable charge. Its own record has further notes.", "HSE06": 0.01, "DD-r²SCAN": 0.02, "HISS": 0.01, "r²SCAN": 0.07}, {"member": "(-2/-3)", "HSE06": 0.05, "DD-r²SCAN": 0.0, "HISS": 0.04}]}, {"quantity": "the classical barrier to capturing a hole, in eV, where the level is in the gap and the curves give one under 2.5", "methods_and_checks": ["DFT, in supercells of 120 to 224 sites, with the screened hybrid HSE06, r²SCAN with 1/ε∞ of exact exchange (DD-r²SCAN), the middle-range hybrid HISS and plain r²SCAN. Each has its own band edges and its own curves, along the line between the two charges' minima. A small v is a vacancy. These missed their lab check: half of 16 in HSE06 were 0.12 to 2.3 eV where the measured activation energy is under 0.09, so a high one doesn't show that the real capture is slow."], "members": [{"member": "(+2/+1)", "HSE06": 0.01, "DD-r²SCAN": 0.0, "HISS": 0.0, "r²SCAN": 0.03}, {"member": "(+1/0)", "note": "Its own record has further notes. HSE06's is 0.2 to 0.4, by where the extension begins. r²SCAN's rests on an extended curve. In HSE06 the range of the hole's barrier includes an extension from a point at which two orbitals seem to mix, which tends to be too high.", "r²SCAN": 0.06}, {"member": "(-1/-2)", "note": "-1 is never the stable charge. Its own record has further notes. HSE06's is over 2.5."}, {"member": "(-2/-3)", "note": "HSE06's is over 2.5."}]}]}